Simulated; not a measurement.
{"formula": "Eu5Rh2", "space_group": "C2/c", "property": "magnetic ground state among collinear orders", "method": {"name": "r²SCAN", "program": "dft", "known_error": "On compounds whose moments are Eu's in our tests, it told rightly whether a magnet has a net moment or is an antiferromagnet in 40 of 65, gave a net moment to 25 of the 51 antiferromagnets, and gave moments to all 6 that have no magnetic order. Its competing phases and elements may have used any of our builds. Put on one zero, their energies agreed within 0.13 meV per atom in nine of ten, but about one magnetic run in fifty ended in another state."}, "notes": ["The moments are spins alone, and a site's is that within a sphere whose radius is about 0.4 of its atom's shortest bond.", "A label such as Eu1 counts that element's sites, in the structure's order.", "The polarisation is averaged over about 0.1 eV.", "Eu's filled 4f levels lie too high, and can add states of one spin at the Fermi level, so the polarisation may be far too large.", "r²SCAN puts Eu's filled 4f levels too high, which narrows the gap of a compound of divalent Eu or closes it, and its volume can be 5% too small.", "r²SCAN can choose the wrong magnetic order in a metal."], "caution": "Some of these results are doubtful; see the notes after them.", "values": {"magnetic_order": "ferromagnetic", "kind_of_order_is_decided_in_this_method": true, "net_moment_μB_per_formula_unit": 36.11, "magnetisation_T": 2.04, "site_moments_μB": {"Eu1": 6.81, "Eu2": 6.82, "Eu3": 6.84, "Rh": -0.3}, "spin_polarisation_at_fermi_level_percent": 39, "list_of_orders": [{"order": "parallel spins", "energy_meV_per_magnetic_atom": 0}, {"order": "spins opposed in none of the Eu1–Eu3 pairs at 3.53 Å, none of the Eu1–Eu2 pairs at 3.60 Å, all of the Eu3–Eu3 pairs at 3.63 Å and none of the Eu2–Eu2 pairs at 3.68 Å", "energy_meV_per_magnetic_atom": 18.7}, {"order": "spins opposed in all of the Eu1–Eu3 pairs at 3.53 Å, all of the Eu1–Eu2 pairs at 3.60 Å, none of the Eu3–Eu3 pairs at 3.63 Å and none of the Eu2–Eu2 pairs at 3.68 Å", "energy_meV_per_magnetic_atom": 23}]}, "structure": {"cell": {"a": 16.431, "b": 6.641, "c": 7.616, "beta": 96.94}, "sites": [["Eu", "4e", 0, 0.0757, 0.25], ["Eu", "8f", 0.0908, 0.3892, 0.918], ["Eu", "8f", 0.2165, 0.0811, 0.3181], ["Rh", "8f", 0.1106, 0.2123, 0.5805]], "relaxed_in": "r²SCAN", "starting_structure": "a calculated one from the Open Quantum Materials Database"}, "ground_state": {"method": "r²SCAN", "program": "dft", "energy_above_hull_meV_per_atom": 0}, "notes_on_the_results": {"notes": ["By their coarse meshes of k-points, the list's energies can be several meV off.", "The opposed moments on Rh are too small to count in the order's name, and over 0.5 μB they would make it ferrimagnetic.", "This is the lowest state found from 19 collinear starts. The list's distances and energies, per Eu, are from rougher runs with fewer k-points, on the structure relaxed from parallel spins. With the two compared states relaxed and with the full k-points, the best other state lies 17.0 meV per Eu higher. The list leaves out further states, from +32 up."]}}